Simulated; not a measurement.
{"formula": "SrPb2MnCl8", "space_group": "P2/m", "property": "electric field gradients and quadrupole couplings", "method": {"name": "r²SCAN+U+rVV10 (U = 1.7 eV on Mn)", "program": "dft", "known_error": "In our tests on 74 crystals, none a known magnet or with a U, 83 quadrupole couplings lay typically 10% from the measured ones, but small ones can be far off, and in four salts with nearly degenerate d orbitals Fe's Mössbauer splittings were mostly 1.6 to 3 times too large."}, "notes": ["The gradients are for atoms at rest. Vzz is the tensor's principal value of largest size. A coupling is the size of eQVzz/h, for the isotope's tabulated quadrupole moment Q (Stone, IAEA, INDC(NDS)-0833, 2021). A site's number counts its element's sites in the structure's order.", "Spin–orbit coupling is left out, which can move the gradients at and beside Pb. In our tests it moved some heavy elements' by next to nothing, and Bi's in Bi₂Se₃ by over half.", "We haven't compared a gradient at Pb with measurement, so the known error doesn't cover it.", "The gradients are those of the magnetic state, whose order, uneven filling of the orbitals or slight distortion can give a site a gradient or an asymmetry that the structure's symmetry forbids. Where it makes a site's atoms differ, the largest is given. An NQR line leaves out the hyperfine field of that order, which would split it.", "The remaining notes are on the crystal's structure and ground state.", "In our tests on five chlorides and bromides, the gap in r²SCAN with a U was up to 1.5 eV too narrow.", "With spin–orbit coupling a gap in r²SCAN+U+rVV10 is usually too narrow, so it needn't be nearer the real one than the gap without.", "r²SCAN+U+rVV10 can choose the wrong magnetic order, or give one to a crystal that really has none."], "caution": "Some of these results are doubtful; see the notes after them.", "structure": {"cell": {"a": 6.33, "b": 8.414, "c": 6.538, "beta": 90.2}, "sites": [["Sr", "1a", 0, 0, 0], ["Pb", "2l", 0.5, 0.264, 0.5], ["Mn", "1b", 0, 0.5, 0], ["Cl", "2m", 0.2524, 0, 0.639], ["Cl", "2n", 0.223, 0.5, 0.6757], ["Cl", "4o", 0.2338, 0.2764, 0.1404]], "relaxed_in": "r²SCAN+U+rVV10 (U = 1.7 eV on Mn)", "starting_structure": "a calculated one from the Alexandria database"}, "values": {"sites": {"Sr": {"Vzz_1e21_V_per_m2": 4.47, "asymmetry": 0.49, "isotope": "87Sr", "quadrupole_coupling_size_MHz": 32.9, "highest_NQR_line_MHz": 5.38}, "Pb": {"Vzz_1e21_V_per_m2": 3.36, "asymmetry": 0.69}, "Mn": {"Vzz_1e21_V_per_m2": 0.58, "asymmetry": 0.5, "isotope": "55Mn", "quadrupole_coupling_size_MHz": 4.65, "highest_NQR_line_MHz": 1.34}, "Cl1": {"Vzz_1e21_V_per_m2": -5.26, "asymmetry": 0.26, "Vzz_axis": "at 75° to its shortest bond (to Sr)", "isotope": "35Cl", "quadrupole_coupling_size_MHz": 10.4, "highest_NQR_line_MHz": 5.26}, "Cl2": {"Vzz_1e21_V_per_m2": -8.45, "asymmetry": 0.98, "isotope": "35Cl", "quadrupole_coupling_size_MHz": 16.7, "highest_NQR_line_MHz": 9.59}, "Cl3": {"Vzz_1e21_V_per_m2": -6.77, "asymmetry": 0.98, "isotope": "35Cl", "quadrupole_coupling_size_MHz": 13.4, "highest_NQR_line_MHz": 7.69}}}, "ground_state": {"method": "r²SCAN+U+rVV10", "program": "dft", "energy_above_hull_meV_per_atom": 73, "magnetic_order": "antiferromagnetic"}, "notes_on_the_results": {"notes": ["By Löwdin's projections, Cl1's p orbital along the axis of Vzz holds 1.91 electrons, and the two across it 1.79 each on average; Cl2's p orbital along the axis of Vzz holds 1.94 electrons, and the two across it 1.80 each on average; Cl3's p orbital along the axis of Vzz holds 1.92 electrons, and the two across it 1.82 each on average. These counts move charge from anions to cations, so they compare only between sites with like neighbours, and to about 0.03 electron. In our tests an imbalance of under 0.2 electron followed the gradient poorly.", "Where the asymmetry is near 1, Vzz's sign and axis say little."]}, "run_times": {"this_property": ["r²SCAN+U+rVV10 single point with electric field gradients (24 atoms, 54 k-points, spin-polarised): 55 s on 16 vCPUs (Intel Xeon).", "r²SCAN+U+rVV10 single point (24 atoms, 54 k-points, spin-polarised): 40 s on 16 vCPUs (Intel Xeon).", "Together these used 25 vCPU-minutes."]}}